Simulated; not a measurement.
{"formula": "Bi2ZnTiO6", "space_group": "I4mm", "property": "orbital make-up of the electronic states", "method": {"name": "r²SCAN, with Löwdin's projections of the states", "program": "our DFT code", "known_error": "In our tests on 61 crystals, our DFT code and VASP agreed within 0.05 eV on a centre and 1 point on a share nine times in ten, but another choice of orbitals often changes a share by 10 to 60% of itself, and typically moves a centre by 0.1 eV, or by 0.3 for an early metal's d and 0.7 for a metal's p."}, "notes": ["Our DFT code projects the states on free atoms' orbitals, made orthogonal by Löwdin's method, and our own script averages over energy, so counts and shares are approximate.", "A shell's centre is the mean energy of the middle 80% of its filled states, over all its element's atoms, and its marks are the means around their 10% and 90% points. Its count includes its share of the bonds, so a formally empty shell has one too.", "What a shell has below the lowest energy that is counted, as in the 2s bands of N, O and F, is left out, so its count can be short.", "In our tests against measurement (in arXiv:1505.05245 and arXiv:2007.11150), r²SCAN put the d states of Zn and Cd 1.6 to 3.2 eV too high.", "Energies are from the valence-band top, and states are counted down to −12 eV, or −17 for Bi 6s and Zn 3d. A shell may have gaps between its marks, so its centre is a mean and needn't be a level. Weight in a distant band can pull a mark far out, and the centre too.", "The shares of the highest filled and the lowest empty state are means over any states that are degenerate with them. Those within 0.3 eV can differ, since a flatter band nearby can outweigh that state.", "The rest of the states lies in shells that aren't named, such as most elements' outer s, or in no orbital, as between the atoms. Most metals' empty p shells aren't projected on, so their neighbours' counts and shares take in part of that weight.", "These states are calculated without spin–orbit coupling, which would split Bi 6p.", "The remaining notes are on the crystal's structure and ground state.", "The gap in r²SCAN is typically 20 to 30% too narrow, by our tests.", "With spin–orbit coupling a gap in r²SCAN is usually too narrow, so it needn't be nearer the real one than the gap without."], "values": {"filled_shells": {"Bi 6s": {"electrons_per_atom": 1.8, "centre_eV": -8.76, "lower_mark_eV": -10.2, "upper_mark_eV": -2.0}, "Bi 6p": {"electrons_per_atom": 1.3, "centre_eV": -3.89, "lower_mark_eV": -5.6, "upper_mark_eV": -1.6}, "Zn 3d": {"electrons_per_atom": 9.9, "centre_eV": -4.51, "lower_mark_eV": -5.5, "upper_mark_eV": -2.2}, "Ti 3d": {"electrons_per_atom": 2.0, "centre_eV": -3.53, "lower_mark_eV": -5.5, "upper_mark_eV": -1.8}, "O 2p": {"electrons_per_atom": 5.0, "centre_eV": -2.88, "lower_mark_eV": -5.6, "upper_mark_eV": -0.7}}, "shares_within_0.3_eV_of_the_valence_band_top_percent": {"O 2p": 83, "Bi 6s": 8, "Zn 3d": 5, "Bi 6p": 2, "the rest": 2}, "shares_within_0.3_eV_of_the_conduction_band_bottom_percent": {"Bi 6p": 70, "O 2p": 7, "Ti 3d": 4, "Bi 6s": 2, "the rest": 17}, "shares_of_the_highest_filled_state_percent": {"O 2p": 84, "Bi 6s": 9, "Zn 3d": 5, "Bi 6p": 1, "the rest": 2}, "shares_of_the_lowest_empty_state_percent": {"Bi 6p": 73, "O 2p": 4, "Ti 3d": 3, "Bi 6s": 2, "the rest": 18}}, "structure": {"cell": {"a": 5.288, "c": 9.523}, "sites": [["Bi", "4b", 0, 0.5, 0], ["Zn", "2a", 0, 0, 0.2315], ["Ti", "2a", 0, 0, 0.6988], ["O", "2a", 0, 0, 0.4289], ["O", "2a", 0, 0, 0.8843], ["O", "8c", 0.2497, 0.2497, 0.6404]], "relaxed_in": "r²SCAN", "starting_structure": "a calculated one from the Open Quantum Materials Database"}, "ground_state": {"method": "r²SCAN", "program": "our DFT code", "energy_above_hull_meV_per_atom": 50, "magnetic_order": "none"}, "notes_on_the_results": {"notes": ["The remaining notes are on the crystal's structure and ground state.", "Another structure of this formula, one from the Materials Project in space group Cm, lies 15 meV per atom below the crystal."]}, "run_times": {"this_property": ["Our DFT code, r²SCAN single point with density of states (10 atoms, 6×6×6 k-mesh, 12×12×12 k-mesh for the density of states): 14 s on 16 vCPUs (AMD EPYC)."]}}